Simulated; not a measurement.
{"formula": "VFe2Co", "space_group": "P4/mmm", "property": "orbital make-up of the electronic states", "method": {"name": "r²SCAN, with Löwdin's projections of the states", "program": "our DFT code", "known_error": "In our tests on 61 crystals, our DFT code and VASP agreed within 0.05 eV on a centre and 1 point on a share nine times in ten, but another choice of orbitals often changes a share by 10 to 60% of itself, and typically moves a centre by 0.1 eV, or by 0.3 for an early metal's d and 0.7 for a metal's p."}, "notes": ["Our DFT code projects the states on free atoms' orbitals, made orthogonal by Löwdin's method, and our own script averages over energy, so counts and shares are approximate.", "A shell's centre is the mean energy of the middle 80% of its filled states, over all its element's atoms, and its marks are the means around their 10% and 90% points. Its count includes its share of the bonds, so a formally empty shell has one too.", "Energies are from the Fermi level, and states are counted down to −12 eV, or −17 for V 3d. A shell may have gaps between its marks, so its centre is a mean and needn't be a level. Weight in a distant band can pull a mark far out, and the centre too.", "Densities of states are of both spins, and are converged to about 5%, except beside narrow peaks and in dips. Those at the Fermi level are averaged over about 0.1 eV, so beside a steep edge they take in its tail.", "The rest of the states lies in shells that aren't named, such as most elements' outer s, or in no orbital, as between the atoms. Most metals' empty p shells aren't projected on, so their neighbours' counts and shares take in part of that weight.", "The remaining notes are on the crystal's structure and ground state.", "r²SCAN puts the magnetic metals Cr, Fe and Co too low in energy beside many of their compounds, so one that has been made can seem unstable, most of all where that element is among its competing phases.", "r²SCAN can give a metal moments that are too large, or that the real one lacks, and can choose the wrong order."], "caution": "The crystal's structure or ground state is in some doubt; see the notes after the results.", "structure": {"cell": {"a": 4.049, "c": 2.924}, "sites": [["V", "1a", 0, 0, 0], ["Fe", "2e", 0, 0.5, 0.5], ["Co", "1c", 0.5, 0.5, 0]], "relaxed_in": "r²SCAN", "starting_structure": "a calculated one from the Alexandria database"}, "values": {"filled_shells": {"V 3d": {"electrons_per_atom": 4.0, "centre_eV": -2.76, "lower_mark_eV": -4.8, "upper_mark_eV": -0.8}, "Fe 3d": {"electrons_per_atom": 6.7, "centre_eV": -3.42, "lower_mark_eV": -5.1, "upper_mark_eV": -1.7}, "Co 3d": {"electrons_per_atom": 7.7, "centre_eV": -3.05, "lower_mark_eV": -5.0, "upper_mark_eV": -1.6}}, "states_at_the_fermi_level_per_eV_per_atom": 0.94, "mean_states_per_eV_per_atom_in_ranges_from_the_fermi_level": {"−1.5 to 0 eV": 0.45, "−0.3 to 0 eV": 0.56, "0 to 0.3 eV": 1.13, "0 to 1.5 eV": 1.57}, "shares_at_the_fermi_level_percent": {"Fe 3d": 51, "V 3d": 27, "Co 3d": 11, "the rest": 11}, "states_at_the_fermi_level_per_eV_per_atom_of_its_element": {"V 3d": 1.0, "Fe 3d": 0.96, "Co 3d": 0.4}}, "ground_state": {"method": "r²SCAN", "program": "our DFT code", "energy_above_hull_meV_per_atom": 82, "magnetic_order": "ferrimagnetic"}, "notes_on_the_results": {"notes": ["Within 1.5 eV of the Fermi level the density of states, per eV and atom and averaged over about 0.1 eV, is highest (2.20) at +1.35 eV. Within 1.5 eV of the Fermi level it is lowest (0.21) at −0.55 eV.", "The remaining notes are on the crystal's structure and ground state.", "The crystal's relaxation moved far from the starting structure."]}, "run_times": {"this_property": ["Our DFT code, r²SCAN single point with density of states (4 atoms, 972 k-points, 5,632-point k-mesh for the density of states, spin-polarised): 47 s on 4 vCPUs (AMD EPYC)."]}}